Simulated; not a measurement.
{"formula": "ZrPt", "space_group": "Cmcm", "property": "relaxed structure and ground state", "method": {"name": "r²SCAN0", "program": "dft", "in_general": "The crystal is relaxed with density functional theory in a plane-wave PAW code, using r²SCAN0, a hybrid of r²SCAN with a quarter of exact exchange, with spin. DFT starts from a learned potential's guess (PET-MAD or PET-OMat) where that lies near the starting structure, and from the starting structure too where the guess goes far. A few collinear magnetic orders are tried wherever a moment survives, and the relaxation keeps the starting symmetry unless such an order lowers it. All this is at 0 K, for perfectly ordered crystals, without zero-point energy, spin–orbit coupling, a Hubbard U or long-range dispersion forces. Here r²SCAN relaxes each crystal first and searches its magnetic orders. r²SCAN0 then relaxes it again on a coarser k-mesh, and its energy is corrected to the usual mesh by the change that r²SCAN shows between the two. In HSE06, where we tested it, that leaves an error of about 2 meV per atom in an insulator, and up to 20 in a metal. Where both functionals give a crystal no moments and a gap of over 0.15 eV, and r²SCAN shows that the coarser mesh displaces its structure, that is corrected in the same way."}, "notes": ["r²SCAN0 began from r²SCAN's result, and ran on a coarser k-mesh. Its energy is corrected to the usual mesh by the change that r²SCAN shows between the two, which in a metal leaves it uncertain by 5 to 20 meV per atom."], "caution": "Some of these results are doubtful; see the notes after them.", "structure": {"cell": {"a": 3.378, "b": 10.409, "c": 4.293}, "sites": [["Zr", "4c", 0, 0.1412, 0.25], ["Pt", "4c", 0, 0.4089, 0.25]], "relaxed_in": "r²SCAN0", "starting_structure": "a calculated one from the Materials Project", "before_relaxation": {"space_group": "Cmcm", "cell": {"a": 3.433, "b": 10.407, "c": 4.282}, "sites": [["Zr", "4c", 0, 0.1413, 0.25], ["Pt", "4c", 0, 0.4077, 0.25]]}}, "values": {"volume_Å3_per_atom": 18.87, "density_g_per_cm3": 12.6, "band_gap_eV": 0.0, "magnetic_order": "none"}, "notes_on_the_results": {"notes": ["Relaxed ZrPt: space group Cmcm, 4 atoms in the primitive cell, 18.87 Å³ per atom, 12.60 g/cm³", "Neighbours: Zr has 7 Pt (4 at 2.78, 1 at 2.79 and 2 at 2.95 Å) and 8 Zr (2 at 3.38, 4 at 3.55 and 2 at 3.64 Å). Pt has 7 Zr (4 at 2.78, 1 at 2.79 and 2 at 2.95 Å) and 2 Pt at 2.86 Å.", "Formation energy: −1.388 eV per atom, from ω-Zr (space group P6/mmm; r²SCAN0 puts this form 18 meV per atom lower than hcp Zr) and fcc Pt (space group Fm-3m; taken without spin, since in our test a weakly magnetic state that lay 0.09 eV per atom lower on a coarse k-mesh couldn't be kept through a relaxation).", "Magnetism: no moments. No lower state with moments came from a search in r²SCAN, or from a start with high spins in r²SCAN0.", "r²SCAN had relaxed the crystal to 19.14 Å³ per atom.", "Band gap (r²SCAN0): none, so it is a metal."], "on_the_method": {"caveats": ["Formation energy: −1.388 eV per atom, from ω-Zr (space group P6/mmm; r²SCAN0 puts this form 18 meV per atom lower than hcp Zr) and fcc Pt (space group Fm-3m; taken without spin, since in our test a weakly magnetic state that lay 0.09 eV per atom lower on a coarse k-mesh couldn't be kept through a relaxation)."]}}, "run_times": {"this_calculation": ["r²SCAN single point, 6 runs (4 atoms): from 4 s (420 k-points, light settings) to 12 s (3,000 k-points) on 4 vCPUs (AMD EPYC), summing to 37 s.", "r²SCAN relaxation (4 atoms, 480 k-points, 5 steps): 11 s on 4 vCPUs (AMD EPYC).", "r²SCAN relaxation (4 atoms, 3,000 k-points, 8 steps): 20 s on 16 vCPUs (AMD EPYC).", "r²SCAN0 single point, 3 runs (4 atoms, 315 k-points): from 78 s to 3.6 min (spin-polarised) on 16 vCPUs (AMD EPYC), summing to 8.2 min.", "r²SCAN0 relaxation (4 atoms, 315 k-points, 7 steps): 7.2 min on 16 vCPUs (Intel Xeon).", "Together these used 4.3 vCPU-hours."]}}